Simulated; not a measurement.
{"film": "amorphous InGaZnO₄ of low density (4.75 g/cm³)", "defect": "one added H", "method": "Plane-wave PAW DFT in VASP 6.6.1, with the potentials In_d, Ga_d_GW, Zn, O and H, at 450 eV, in a periodic amorphous cell of about 72 metal atoms, made self-consistent at the one k-point (¼, ¼, ¼). Each run begins with a rough one in PBEsol, which in a charged cell gives a BRMIX warning, as it starts from neutral atoms. Every run is a single point at a structure that r²SCAN relaxed in our DFT code, in a cell that a learned potential had quenched. A defect's structure is a minimum from a search about one site. It needn't be the lowest there, nor its charge the stable one. The cell has one defect for about 100 O, and a uniform background cancels any charge. Its O are matched to the perfect film's by the least movement, which also names any vacant site, and a distance from the defect is from the nearest of that site and its H. r²SCAN and LAK are meta-GGAs, and HSE06 is a screened hybrid. A quadrupole coupling, as NMR sees it, is C_Q = eQV_zz/h, where V_zz is the largest principal value in size of the electric field gradient at the nucleus, with the atoms at rest and no spin. η is that tensor's asymmetry, from 0 to 1, and near 1 the sign of C_Q means little. Q is 2.85783 for ²H, −25.58 for ¹⁷O, 772 for ¹¹⁵In, 107 for ⁷¹Ga and 122 for ⁶⁷Zn, in mb (Pyykkö, Mol. Phys. 116, 1328, 2018), the last good to 8%. The cores are frozen, so their polarisation is left out. The atoms described are any H, any hydroxyl's O, the nearest metal to any H on metal and, where electrons are trapped, the nearby metal or pair of metals whose spheres gain most s electrons in r²SCAN. Beside an H, those must also match the metals that hold the electrons in our DFT code. If that leaves no O or no metal, the most changed one is added, which is that within 4 Å whose 1s level the defect moves most, up or down. In, Ga and Zn count as bonded to O within 2.65, 2.35 and 2.5 Å, and to H within 2.45, 2.2 and 2.25, and H to O within 1.3.", "film's_making": "The film is modelled by 8 cubic, periodic and stoichiometric cells of 168 atoms, with no surface and no hydrogen of their own. A learned potential cooled each from a melt, at 10 K/ps from 1,900 to 700 K, in a swollen box that it then released, which left it less dense, with wider voids. r²SCAN relaxed the cells to zero pressure, though a cube keeps a shear stress of about 1 GPa, and aged them: it put a vacancy (neutral, and +2) or a proton at each O, or a hydride beside each metal atom, relaxed, undid that and relaxed again, and kept any form that was over 0.04 eV lower with no O–O or metal–metal bond. A wider search can still find lower ones. A sputtered or ALD film isn't made so, and its structure may differ.", "known_errors": "Against PySCF's r²SCAN with all electrons in 11 small molecules, the gradients at In, Ga and Zn were on average 10 to 12% too small with the usual potentials, and 2 to 4% with semicore ones, which free the next s and p shells. With either they were about 4% too small at O, and 3% too large at H. In four cells of amorphous InGaZnO₄, semicore potentials raised In's by 10%, Ga's by 9% and Zn's by 4%. No value here is corrected for that. In five defects' cells with the usual potentials, a cutoff of 600 eV or four k-points moved an element's in r²SCAN by under 1% on average. No larger cell was tried, and no second code has repeated a film.", "lab_check": "Against seven measured couplings of Zn, Ga and O in crystalline oxides and hydroxides, r²SCAN's median miss was 20%, which misses our bar of 15%, LAK's 20% and HSE06's 18%. r²SCAN's were 20 to 26% too small at three Ga, 43% at the one Zn, and up to 17% too large at three O. With semicore potentials, which we tried afterwards, its median miss was 18%. We found none at In or H, or in a film.", "series": "Quadrupole couplings: added H atoms in amorphous InGaZnO₄ of low density (4.75 g/cm³)", "cell": {"name": "cell 4, site 97", "atoms_with_no_defect": "In24 Ga24 Zn24 O96", "side_Å": 13.71, "film's_density_g/cm³": 4.75}, "charge": "−1", "hydrogen_is": "a hydroxyl", "atoms_within_4_Å_of_the_defect_or_described_below,_by_their_numbers_in_this_cell,_xyz_in_Å": "H 168: 0.00 0.00 0.00; O 97: 0.76 -0.59 -0.10; O 76: -1.60 -1.69 -0.04; Zn 55: 0.18 -2.47 0.80; Zn 71: 2.16 -0.55 1.36; In 13: 1.03 -0.75 -2.38; O 141: -2.10 0.85 1.57; Ga 42: -2.05 -1.00 1.58; O 144: -1.42 2.09 -1.36; Ga 29: -2.62 1.73 0.00; O 146: -0.60 -1.72 2.57; O 94: -0.74 -0.26 -3.19; Zn 60: -2.29 0.64 -2.57; O 89: 3.42 0.67 0.60; O 132: 2.15 -2.56 1.22; O 137: -3.45 0.41 -1.02; In 18: 3.47 -0.20 -1.33; O 138: 2.12 -0.54 3.25", "about_this_form": ["Its H is bonded as at charge +1, and metals nearby trap the two further electrons. Except in Ga-rich films with no In, such forms nearly always lie over their site's form at +1 in HSE06, even with the Fermi level at the conduction edge."], "nuclei": [{"nucleus": "²H of atom 168", "is": "a hydroxyl's H", "neighbours_(and_how_many_O_each_metal_has)": "nearest O at 0.966 and 2.33 Å; its O has Zn at 2.02 Å (4 O), Zn at 2.16 Å (5 O), In at 2.31 Å (3 O)", "C_Q_MHz": {"r²SCAN": 0.302, "LAK": 0.303, "HSE06": 0.304}, "η": {"r²SCAN": 0.04, "LAK": 0.04, "HSE06": 0.04}}, {"nucleus": "¹⁷O of atom 97", "is": "a hydroxyl's O", "neighbours_(and_how_many_O_each_metal_has)": "Zn at 2.02 Å (4 O), Zn at 2.16 Å (5 O), In at 2.31 Å (3 O); H at 0.966 Å", "from_the_defect_Å": 0.97, "in_the_perfect_film": "Zn at 2.06 Å (4 O), In at 2.07 Å (4 O), In at 2.09 Å (5 O)", "moved_from_there_Å": 0.9, "in_the_perfect_film_in_r²SCAN": {"C_Q_MHz": 6.4, "η": 0.35}, "C_Q_MHz": {"r²SCAN": -6.62, "LAK": -6.88, "HSE06": -6.64}, "η": {"r²SCAN": 0.71, "LAK": 0.66, "HSE06": 0.71}}, {"nucleus": "¹¹⁵In of atom 13", "is": "a metal with a share of the trapped electrons", "neighbours": "O at 2.01, 2.19 and 2.31 Å; nearest metal In at 2.72 Å", "from_the_defect_Å": 2.7, "in_the_perfect_film": "O at 1.99, 2.09, 2.15, 2.21 and 2.37 Å; nearest metal Ga at 3.12 Å", "moved_from_there_Å": 1.42, "s_electrons_gained_in_r²SCAN": 0.15, "in_the_perfect_film_in_r²SCAN": {"C_Q_MHz": -244, "η": 0.53}, "C_Q_MHz": {"r²SCAN": -485, "LAK": -487, "HSE06": -518}, "η": {"r²SCAN": 0.47, "LAK": 0.46, "HSE06": 0.46}}, {"nucleus": "¹¹⁵In of atom 18", "is": "a metal with a share of the trapped electrons", "neighbours": "O at 2.03, 2.11 and 2.18 Å; nearest metal In at 2.72 Å", "from_the_defect_Å": 3.72, "in_the_perfect_film": "O at 2.02, 2.07, 2.08 and 2.10 Å; nearest metal Zn at 2.78 Å", "moved_from_there_Å": 0.27, "s_electrons_gained_in_r²SCAN": 0.11, "in_the_perfect_film_in_r²SCAN": {"C_Q_MHz": 340, "η": 0.72}, "C_Q_MHz": {"r²SCAN": -330, "LAK": -335, "HSE06": -349}, "η": {"r²SCAN": 0.21, "LAK": 0.21, "HSE06": 0.22}}], "other_atoms_within_4_Å": {"columns": "the atom (and its neighbours), its distance from the defect in Å, C_Q in MHz in the perfect film in r²SCAN, the same here in r²SCAN, LAK and HSE06, and η here in r²SCAN", "rows": ["O 76 (Ga2Zn, was InGa2Zn) 2.33 3.94 -4.21 -4.00 -4.37 0.92", "Zn 55 (5 O, was 4 O) 2.60 38.1 21.5 22.1 21.7 0.05", "Zn 71 (4 O) 2.61 35.3 29.6 30.1 30.1 0.48", "O 141 (InGa2) 2.76 4.84 4.65 4.27 4.84 0.33", "Ga 42 (4 O) 2.78 15.5 13.1 13.0 13.5 0.56", "O 144 (Ga2Zn) 2.88 -4.66 -4.73 -4.46 -4.89 0.59", "Ga 29 (4 O) 3.14 16.1 -15.4 -15.4 -16.3 0.78", "O 146 (Ga2Zn) 3.14 4.22 -4.37 -4.08 -4.57 0.81", "O 94 (InZn2) 3.29 5.52 5.29 4.77 5.55 0.59", "Zn 60 (4 O) 3.50 23.1 25.2 25.8 25.7 0.58", "O 89 (InGaZn) 3.53 -4.73 -4.66 -4.30 -4.89 0.98", "O 132 (Zn4) 3.56 -2.43 -1.76 -1.68 -1.84 0.16", "O 137 (Ga2Zn) 3.62 4.26 4.92 4.58 5.09 0.60", "O 138 (GaZn2) 3.91 4.68 4.41 4.14 4.49 0.71"]}, "run_times": ["r²SCAN ground state, with core levels and field gradients, in VASP, 2 runs (168 to 169 atoms): 566 to 719 s each on 16 vCPUs (Intel Xeon).", "LAK ground state, with core levels and field gradients, in VASP (169 atoms): 1,181 s on 16 vCPUs (AMD EPYC).", "HSE06 ground state, with core levels and field gradients, in VASP (169 atoms): 3,968 s on 16 vCPUs (AMD EPYC)."]}